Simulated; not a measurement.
{"formula": "CuGa3As2Te2", "space_group": "P-4m2", "property": "point defect", "of": {"defect": "As vacancy"}, "method": {"name": "HSE06 supercell at one k-point, with the atoms held where r²SCAN+rVV10 left them after a search in PBEsol, and corrected for its size", "program": "VASP 6.6.1, with our DFT code for the band gap and the permittivities, and pydefect 0.10.1 for the correction", "known_error": "Seven anion vacancies' levels were 0.5 eV from measured ones on average."}, "notes": ["The remaining notes are on the crystal's structure and ground state.", "r²SCAN+rVV10 puts Cu's and Ag's filled d levels too high, so such a compound's gap is typically 0.6 to 1.1 eV too narrow, and can close.", "With spin–orbit coupling a gap in r²SCAN+rVV10 is usually too narrow, so it needn't be nearer the real one than the gap without."], "caution": "Some of these results are doubtful; see the notes after them.", "values": {"host_band_gap_eV": 0.93}, "structure": {"cell": {"a": 4.098, "c": 11.733}, "sites": [["Cu", "1a", 0, 0, 0], ["Ga", "1d", 0, 0, 0.5], ["Ga", "2f", 0.5, 0.5, 0.2653], ["As", "2g", 0, 0.5, 0.3822], ["Te", "2g", 0, 0.5, 0.8742]], "relaxed_in": "r²SCAN+rVV10", "starting_structure": "a calculated one, made by putting other elements into a structure from the Materials Project or the Crystallography Open Database and relaxing it with the learned potential PET-OMat"}, "ground_state": {"method": "r²SCAN+rVV10", "program": "our DFT code", "energy_above_hull_meV_per_atom": 16, "magnetic_order": "none"}, "notes_on_the_results": {"notes": ["Charges from +3 to −3 were calculated, in a supercell of 64 atoms whose images lie 11.6 Å apart. There, at one mean-value k-point, away from Γ, VASP relaxed 16 defect structures with PBEsol, and then, with r²SCAN+rVV10, the best at each charge that the defect held. A relaxation stops, often at its first step in the second functional, once it is predicted to gain under 4 meV more in the first or 8 meV in the second, and that gain is counted. One that runs out of steps may have up to 50 meV left. The size correction (after Kumagai and Oba) uses a static permittivity of 12.3 to 12.5 by axis, from our DFT code's perturbation theory with r²SCAN. That functional gives this crystal a direct gap of only 0.42 eV, so the permittivity is a rough one, from a coarse k-mesh that avoids the points of high symmetry.", "VASP then ran HSE06 on two of the defect's structures and on the perfect cell, with the atoms held. Those are the states that were stable in r²SCAN or might become so, and the hybrid hasn't tested any other charge. The valence-band top is the perfect cell's highest level, moved by r²SCAN's step from its k-point to the true top, and the gap of 0.9 eV is HSE06's by our DFT code. These values leave out spin–orbit coupling, which narrows the ground state's gap by 0.12 eV.", "As the Fermi level rises through the gap, the defect's charge seems to go from +1 to −3. (+1/−3) isn't settled: at a charge of −1, a further hole may well be held like the one before it, but this method can't show by how much. The charge of +1 may not be stable at all, since the state at a charge of −2 may lie lower.", "Counting from the valence-band top, the study from r²SCAN+rVV10's energies, in the same gap, has (+1/−3) unsettled at 0.32 eV. Not all of that study's levels are settled.", "At a charge of +1, its 4 nearest Ga (at first 2.47 Å away) move by up to 0.7 Å outwards and 0.7 Å inwards. At a charge of −3, one Ga atom nearby moves 2.4 Å, into the empty site, and then has 3 Ga at 2.43 Å.", "These further numbers aren't settled. By HSE06's own states, at +1 and −3, (+1/−3) lies 0.43 eV above the valence-band top.", "At a charge of −3 it has in effect become Ga on As's site beside a vacancy of Ga. No barrier to that change was calculated, so a plain vacancy may persist, with other levels. Only the nearest neighbours are listed, so longer bonds may be left out."]}, "run_times": {"this_property": ["Our DFT code, r²SCAN single point, 2 runs (8 atoms): 11 s (50 k-points) and 14 s (196 k-points) on 4 vCPUs (AMD EPYC).", "Our DFT code, r²SCAN single point with band energies, 3 runs (8 atoms): from 11 s (147 k-points, bands at 4 k-points) to 30 s (128 k-points, bands at 85 k-points) on 4 vCPUs (AMD EPYC), summing to 54 s.", "Our DFT code, HSE06 single point with band energies (8 atoms, 147 k-points, bands at 3 k-points): 2.0 min on 16 vCPUs (AMD EPYC).", "Our DFT code, HSE06 single point (8 atoms, 147 k-points): 60 s on 16 vCPUs (AMD EPYC).", "Our DFT code, r²SCAN DFPT permittivity and Born charges with their ground state (8 atoms, 50 k-points): 6.3 min on 4 vCPUs (AMD EPYC).", "Our DFT code, r²SCAN DFPT Γ-point phonons with their ground state (8 atoms, 50 k-points): 22 min on 4 vCPUs (AMD EPYC).", "pydefect, finite-size charge corrections, 18 runs: 2 to 3 s each on 4 vCPUs, summing to 38 s.", "Its runs, timed or not, include those on the perfect crystal, and the semilocal search for the defect's structures."]}}